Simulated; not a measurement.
{"formula": "C17H19MnO2", "space_group": "P-1", "property": "effective masses", "method": {"name": "r²SCAN+rVV10 without spin–orbit coupling or phonons, as the bare bands' conductivity masses, averaged over each edge's carriers at 300 K", "program": "The DFT code and BoltzTraP2 26.3.1"}, "notes": ["A carrier's mass is the harmonic mean over directions.", "The distance to the next band is the least at one k-point, among the states within 0.1 eV of the edge.", "A density-of-states mass gives the effective density of states at 300 K, and can lie under the conductivity mass where a band isn't parabolic.", "Values are capped at 50 mₑ. A heavier mass is only rough, and the interpolation's noise can make it far too light.", "Coordinates of k are in the reciprocal axes of the conventional cell.", "The remaining notes are on the crystal's structure and ground state.", "In a crystal of molecules, the gap in r²SCAN+rVV10 was typically 35 to 45% narrower than by G₀W₀ in our tests."], "structure": {"cell": {"a": 6.644, "b": 9.38, "c": 12.054, "alpha": 104.13, "beta": 102.88, "gamma": 104.85}, "sites": [["Mn", "2i", 0.1014, 0.1086, 0.2874], ["H", "2i", -0.0122, 0.3098, 0.054], ["H", "2i", 0.0191, 0.614, 0.7354], ["H", "2i", 0.0395, 0.2007, 0.8814], ["H", "2i", 0.027, 0.5105, 0.1102], ["H", "2i", 0.0996, 0.176, 0.665], ["H", "2i", 0.2081, 0.6601, 0.3254], ["H", "2i", 0.2302, 0.4832, 0.6911], ["H", "2i", 0.2654, 0.0307, 0.5018], ["H", "2i", 0.2963, 0.4636, 0.0004], ["H", "2i", 0.314, 0.5731, 0.4279], ["H", "2i", 0.3207, 0.2202, 0.0449], ["H", "2i", 0.3637, 0.9864, 0.1513], ["H", "2i", 0.3581, 0.5103, 0.5815], ["H", "2i", 0.3701, 0.351, 0.8377], ["H", "2i", 0.4009, 0.7095, 0.1681], ["H", "2i", 0.3862, 0.2712, 0.6266], ["H", "2i", 0.417, 0.6408, 0.9089], ["H", "2i", 0.4478, 0.8672, 0.6094], ["H", "2i", 0.4592, 0.7555, 0.7513], ["C", "2i", 0.0062, 0.2121, 0.3946], ["C", "2i", 0.0456, 0.885, 0.3181], ["C", "2i", 0.0783, 0.8721, 0.2042], ["C", "2i", 0.1025, 0.4207, 0.1181], ["C", "2i", 0.1386, 0.413, 0.2473], ["C", "2i", 0.1355, 0.9138, 0.8239], ["C", "2i", 0.2402, 0.2889, 0.2601], ["C", "2i", 0.2385, 0.9948, 0.406], ["C", "2i", 0.289, 0.574, 0.3354], ["C", "2i", 0.2923, 0.9713, 0.2216], ["C", "2i", 0.3218, 0.4599, 0.0925], ["C", "2i", 0.3913, 0.0474, 0.3469], ["C", "2i", 0.3889, 0.5087, 0.6741], ["C", "2i", 0.4243, 0.3349, 0.1082], ["C", "2i", 0.46, 0.3298, 0.2383], ["C", "2i", 0.4725, 0.6195, 0.1805], ["C", "2i", 0.5074, 0.6151, 0.3095], ["O", "2i", 0.0614, 0.7203, 0.5365], ["O", "2i", 0.2907, 0.9274, 0.8982]], "relaxed_in": "r²SCAN+rVV10", "starting_structure": "a measured one from the Crystallography Open Database"}, "values": {"electron_mass_mₑ": 18, "electron_masses_by_direction_mₑ": {"at 20° from b": 7.8, "at 15° from [011]": 31, "at 14° from the normal to the bc plane": "over 50"}, "electron_density_of_states_mass_mₑ": 10, "effective_density_of_conduction_states_at_300_K_per_cm3": 8.1e+20, "conduction_bottom_at": "zone-boundary point k = (0.5, 0, −0.5)", "distance_to_the_next_conduction_band_eV": 0.0, "hole_mass_mₑ": "over 50", "hole_masses_by_direction_mₑ": {"at 11° from [110]": 40, "at 19° from [101]": "over 50", "at 12° from [1−1−1]": "over 50"}, "hole_density_of_states_mass_mₑ": 22, "effective_density_of_valence_states_at_300_K_per_cm3": 2.6e+21, "valence_top_at": "zone-boundary point k = (0.5, 0, 0)", "distance_to_the_next_valence_band_eV": 0.0}, "ground_state": {"method": "r²SCAN+rVV10", "program": "dft", "energy_above_hull_meV_per_atom": 194, "magnetic_order": "none"}, "notes_on_the_results": {"notes": ["Electrons, whose edge lies at the zone-boundary point k = (0.5, 0, −0.5): 7.77 mₑ at 20° from b, 31.1 at 15° from [011] and 100 at 14° from the normal to the bc plane, with a harmonic mean of 17.6. Their density-of-states mass, with all bands and valleys, is 10.1 mₑ. At the edge's own wavevector, the next band lies 0.11 eV higher. Among the states within 0.1 eV of the edge, that vertical distance falls to zero.", "The valence band comes within 0.02 eV of its top at the zone-boundary point k = (0.5, 0, −0.5) too.", "Holes, whose edge lies at the zone-boundary point k = (0.5, 0, 0): 39.9 mₑ at 11° from [110], 160 at 19° from [101] and 530 at 12° from [1−1−1], with a harmonic mean of 90. Their band comes within 0.02 eV of that edge at the zone-boundary point k = (0.5, 0, −0.5), where the gap counts as direct. Their density-of-states mass, with all bands and valleys, is 22.1 mₑ. At the edge's own wavevector, the next band lies 0.02 eV lower. Among the states within 0.1 eV of the edge, that vertical distance falls to zero."], "on_the_method": {"known_error": "We have no test on crystals of molecules or on bands as narrow as its electrons' and holes', whose masses depend strongly on the functional, and whose real carriers often hop as small polarons."}}, "run_times": {"this_property": ["r²SCAN+rVV10 single point with band energies, 5 runs (78 atoms, 18 k-points): from 11 s (bands at 1 k-point) to 92 s (bands at 320 k-points) on 16 vCPUs (AMD EPYC), summing to 4.1 min.", "BoltzTraP2, band interpolation and Boltzmann transport (78 atoms, 5 bands, 203 irreducible k-points): 3 s on 4 vCPUs (AMD EPYC).", "Together these used 65 vCPU-minutes."]}}